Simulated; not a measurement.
{"formula": "Sc3Co2Sn4", "space_group": "C2/m", "property": "magnetic ground state among collinear orders", "method": {"name": "r²SCAN", "program": "dft", "known_error": "On metals of V to Ni other than oxides and halides in our tests, it told rightly whether a magnet has a net moment or is an antiferromagnet in 82 of 96, made strong magnets' net moments 14% too large on average, and gave moments to 13 of 22 that have no magnetic order. Its competing phases and elements may have used any of our builds. Put on one zero, their energies agreed within 0.13 meV per atom in nine of ten, but about one magnetic run in fifty ended in another state."}, "notes": ["The moments are spins alone, and a site's is that within a sphere whose radius is about 0.4 of its atom's shortest bond.", "A label such as Sc2 counts that element's sites, in the structure's order.", "The values with spin–orbit coupling rest on a further run, with no atom moved and the spins started along c. All the others leave it out.", "r²SCAN puts the magnetic metals Cr, Fe and Co too low in energy beside many of their compounds, so one that has been made can seem unstable, most of all where that element is among its competing phases.", "Plain r²SCAN's moments in the antiferromagnetic metals that we tested were about right where the measured ones are large, but 1 to 2 μB too high where those are about 2 μB or less. Plain r²SCAN also gives moments, small or large, to many metals that have no magnetic order."], "caution": "Some of these results are doubtful; see the notes after them.", "structure": {"cell": {"a": 10.803, "b": 4.341, "c": 8.307, "beta": 109.35}, "sites": [["Sc", "2a", 0, 0, 0], ["Sc", "4i", 0.3582, 0, 0.3234], ["Co", "4i", 0.3038, 0, 0.6197], ["Sn", "4i", 0.0769, 0, 0.382], ["Sn", "4i", 0.3028, 0, 0.9246]], "relaxed_in": "r²SCAN", "starting_structure": "a calculated one from the Alexandria database"}, "values": {"magnetic_order": "antiferromagnetic", "kind_of_order_is_decided_in_this_method": true, "net_moment_μB_per_formula_unit": 0.0, "site_moments_μB": {"Sc2": [0.08, -0.08], "Co": [1.37, -1.37]}, "with_spin_orbit": {"sizes_of_spin_moments_μB": {"Co": 1.37}}, "without_it_on_the_same_k_points": {"sizes_of_spin_moments_μB": {"Co": 1.37}}, "list_of_orders": [{"order": "the ground state's order (spins opposed in half of the Co–Co pairs at 3.00 Å, all at 5.13 Å and all at 6.15 Å)", "energy_meV_per_magnetic_atom": -22}, {"order": "spins opposed in none of the Co–Co pairs at 3.00 Å, all at 5.13 Å and none at 6.15 Å", "energy_meV_per_magnetic_atom": -12.1}, {"order": "spins opposed in half of the Co–Co pairs at 3.00 Å, all at 5.13 Å and none at 6.15 Å", "energy_meV_per_magnetic_atom": -10.0}, {"order": "spins opposed in half of the Co–Co pairs at 3.00 Å, none at 5.13 Å and all at 6.15 Å", "energy_meV_per_magnetic_atom": -5.7}, {"order": "parallel spins", "energy_meV_per_magnetic_atom": 0}, {"order": "spins opposed in all of the Co–Co pairs at 3.00 Å, none at 5.13 Å and none at 6.15 Å", "energy_meV_per_magnetic_atom": 15.6}]}, "ground_state": {"method": "r²SCAN", "program": "dft", "energy_above_hull_meV_per_atom": 58}, "notes_on_the_results": {"notes": ["By their coarse meshes of k-points, the list's energies can be several meV off.", "Spins are opposed in half of the Co–Co pairs at 2.91 Å. The spins form (110) layers 1.6 to 2.4 Å apart, two up and two down.", "This is the lowest state found from 13 collinear starts. The list's distances and energies, per Co, are from rougher runs with fewer k-points, on the structure relaxed from parallel spins. With the two compared states relaxed and with the full k-points, this state lies 32 meV per Co below parallel spins. The list leaves out further states, from −3.9 up.", "In its magnetic order, a distortion shifts atoms by up to 0.01 Å, which is averaged out in the structure that is given."]}}